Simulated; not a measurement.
{"formula": "MgNi2O3(O2)", "space_group": "Cmcm", "property": "relaxed structure and formation energy", "method": {"name": "r²SCAN", "program": "dft", "known_error": "On oxides and halides in our tests, it missed measured formation enthalpies by 0.07 eV per atom and volumes by 1% on average. Its competing phases and elements may have used any of our builds. Put on one zero, their energies agreed within 0.13 meV per atom in nine of ten, but about one magnetic run in fifty ended in another state."}, "notes": ["A learned potential took the relaxation's first steps, and DFT finished it. No distortion of lower symmetry was looked for, except any that an order of spins or orbitals brings, so the crystal may be unstable against one.", "The hull is built from a list of measured and predicted phases of these elements, in the same method. Most of those were relaxed by a learned potential and then loosely by DFT, which in a few left the potential's cell as it was.", "In our tests the cohesive energies of 22 transition metals missed by 0.4 eV per atom on average, and a compound carries its elements' errors in proportion.", "The states at the Fermi level are averaged over about 0.1 eV.", "A label such as O1 counts that element's sites, in the structure's order.", "The formation energy is relative to hcp Mg, ferromagnetic fcc Ni and O₂ molecules.", "r²SCAN can give a metal moments that are too large, or that the real one lacks, and can choose the wrong order."], "caution": "Some of these results are doubtful; see the notes after them.", "structure": {"cell": {"a": 3.752, "b": 10.539, "c": 10.321}, "sites": [["Mg", "4c", 0, 0.0931, 0.25], ["Ni", "8f", 0, 0.2575, 0.598], ["O", "4c", 0, 0.6457, 0.25], ["O", "8f", 0, 0.0941, 0.6831], ["O", "8f", 0, 0.2047, 0.0779]], "relaxed_in": "r²SCAN", "before_relaxation": {"source": "a calculated one from the Alexandria database", "space_group": "Cmcm", "cell": {"a": 3.863, "b": 10.746, "c": 10.547}, "sites": [["Mg", "4c", 0, 0.1044, 0.25], ["Ni", "8f", 0, 0.2554, 0.5973], ["O", "4c", 0, 0.6461, 0.25], ["O", "8f", 0, 0.0861, 0.6854], ["O", "8f", 0, 0.2095, 0.0804]]}}, "values": {"formation_energy_eV_per_atom": -1.21, "energy_above_hull_meV_per_atom": 232, "cohesive_energy_eV_per_atom": 4.36, "band_gap_eV": 0.0, "states_at_fermi_level_per_eV_per_atom": 0.39, "unenhanced_sommerfeld_coefficient_mJ_per_K2_per_mol_of_atoms": 0.93, "density_g_per_cm3": 3.61, "volume_Å3_per_atom": 12.75, "magnetic_order": "antiferromagnetic", "kind_of_order_is_decided_in_this_method": false, "net_moment_μB_per_formula_unit": 0.0, "dimensions_of_bonding": 3, "is_polar": false, "nearest_neighbours_Å": {"O–O": 1.38, "Ni–O": 1.87, "Mg–O": 1.96}, "neighbours": {"Mg": "6 O (2 at 1.96, 2 at 2.09 and 2 at 2.13 Å)", "Ni": "5 O (1 at 1.87, 1 at 1.90 and 3 at 1.93 Å) [NiO₅ square pyramid]", "O1": "2 Ni at 1.87 Å and 2 Mg at 1.96 Å", "O2": "1 O at 1.38 Å, 1 Ni at 1.93 Å and 1 Mg at 2.09 Å", "O3": "3 Ni (1 at 1.90 and 2 at 1.93 Å) and 1 Mg at 2.13 Å"}, "shortest_distances_of_other_pairs_Å": {"Ni–Ni": 2.76, "Mg–Ni": 2.91, "Mg–Mg": 3.75}, "lowest_mixture_of_other_formulas": [{"formula": "Mg2Ni3O8", "space_group": "C2/m", "share_of_atoms": 0.65, "formation_energy_eV_per_atom": -1.565, "structure_is_from": "the Materials Project"}, {"formula": "MgNi4O8", "space_group": "R-3m", "share_of_atoms": 0.325, "formation_energy_eV_per_atom": -1.306, "structure_is_from": "the Materials Project"}, {"formula": "O2", "space_group": "C2/m", "share_of_atoms": 0.025, "formation_energy_eV_per_atom": -0.028, "structure_is_from": "the Materials Project"}], "energy_above_that_mixture_meV_per_atom": 232}, "notes_on_the_results": {"notes": ["Through its 6 O, Mg shares edges with 4 Ni, and corners with 2 Mg (Mg–O–Mg 147°) and 4 Ni. Through its 5 O, Ni shares edges with 2 Mg and 2 Ni, and corners with 2 Mg and 3 Ni (Ni–O–Ni 114 to 153°).", "Another structure of this formula, one from the Materials Project in space group P2_1/m, lies 48 meV per atom below the crystal. That structure has a formation energy of −1.258 eV per atom and 10.1 Å³ per atom, and is listed with 16 atoms in its primitive cell. On its own mesh of k-points, that structure's gap is 1.0 eV in r²SCAN (a full calculation may find another magnetic order, and a gap that differs by about 1 eV).", "The magnetic order is undecided, since the lowest states are too close to rank with confidence.", "The crystal's O₂ or O₃ groups have unpaired electrons, which r²SCAN spreads into a band. The superoxides of K, Rb and Cs are really insulators (Kováčik et al., 2012, arXiv:1206.1423), and this crystal may well be one too."]}, "run_times": {"relaxation_and_ground_state": ["The learned potential PET-OMat, first guess at the structure, which DFT may not use (16 atoms): 10 s on 4 vCPUs (Intel Xeon).", "r²SCAN single point, 3 runs (16 atoms, spin-polarised): from 9 s (48 k-points) to 33 s (480 k-points) on 4 vCPUs (AMD EPYC 9R45), summing to 74 s.", "r²SCAN relaxation (16 atoms, 180 k-points, spin-polarised, 9 steps): 72 s on 4 vCPUs (Intel Xeon Platinum 8488C).", "r²SCAN relaxation (16 atoms, 450 k-points, spin-polarised, 5 steps): 4 s on one H100 GPU.", "r²SCAN relaxation (32 atoms, 90 k-points, spin-polarised, 7 steps): 44 s on 16 vCPUs (AMD EPYC).", "r²SCAN single point, 8 runs (16 atoms, light settings): from 11 s (96 k-points) to 28 s (80 k-points, spin-polarised) on 4 vCPUs (AMD EPYC), summing to 2.9 min.", "r²SCAN single point, 18 runs (spin-polarised): from 5 s (16 atoms, 80 k-points, light settings) to 49 s (16 atoms, 480 k-points) on 16 vCPUs (AMD EPYC), summing to 5.0 min.", "r²SCAN relaxation, 3 runs (16 atoms, spin-polarised): from 20 s (96 k-points, 6 steps) to 49 s (180 k-points, 9 steps) on 16 vCPUs (AMD EPYC), summing to 91 s.", "r²SCAN single point with band energies (32 atoms, 240 k-points, bands at 132 k-points, spin-polarised): 4 s on one H100 GPU.", "Together these used 2.3 vCPU-hours and 9 s of an H100."]}}